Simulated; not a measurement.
{"formula": "Rb2PbSn2S4", "space_group": "C2/m", "property": "refractive index and optical absorption", "method": {"name": "r²SCAN+rVV10 by independent particles, moved to HSE06's gap, without excitons, local fields, phonons or spin–orbit coupling", "program": "dft", "known_error": "In our tests on 54 crystals with direct gaps over 1.2 eV, it missed the refractive index measured below the gap by 3% on average, while Abbe numbers were about a quarter too high, and absorption near the edge was often only half the measured."}, "notes": ["If p, d or f levels of Pb form a band edge, spin–orbit coupling mixes them, which can shrink the spread between polarisations.", "The onsets share the error of HSE06's gap. In our tests on 150 semiconductors to which it gave 1 to 4 eV, HSE06 missed the measured gap by 0.3 eV on average, and was up to about 1 eV too narrow in ionic ones.", "Coordinates of k are in the reciprocal axes of the conventional cell."], "caution": "Some of these results are doubtful; see the notes after them.", "structure": {"cell": {"a": 17.424, "b": 4.057, "c": 8.5, "beta": 118.74}, "sites": [["Rb", "4i", 0.1126, 0, 0.5299], ["Pb", "2a", 0, 0, 0], ["Sn", "4i", 0.3027, 0, 0.943], ["S", "4i", 0.1891, 0, 0.2497], ["S", "4i", 0.4543, 0, 0.205]], "relaxed_in": "r²SCAN+rVV10", "starting_structure": "a calculated one from the Alexandria database"}, "values": {"refractive_index_at_long_wavelengths": 2.78, "electronic_permittivity": 7.79, "refractive_index_at_589_nm": 3.17, "refractive_index_at_589_nm_by_polarisation": {"at 54° from a": 2.65, "at 25° from c": 2.76, "along b": 4.09}, "birefringence_at_long_wavelengths": 0.625, "birefringence_at_589_nm": 1.432, "abbe_number": null, "onset_of_direct_absorption_at_1_per_μm_eV": 1.41, "onset_above_band_gap_eV": 0.09, "onset_of_direct_absorption_at_10_per_μm_eV": 2.17, "direct_absorption_at_589_nm_per_μm": 6.6, "efficiency_of_an_ideal_solar_cell_0.5_μm_thick_by_direct_absorption_percent": 30.4}, "ground_state": {"method": "r²SCAN+rVV10", "program": "dft", "energy_above_hull_meV_per_atom": 44, "magnetic_order": "none"}, "notes_on_the_results": {"notes": ["Every transition is moved up by 0.28 eV, which makes the least direct gap 1.40 eV, as in HSE06. The band gap in HSE06 is 1.32 eV, and without phonons nothing is absorbed between the two.", "The transition across r²SCAN+rVV10's least direct gap, at a point near k = (0, 0.12, 0.47), is allowed: its Kane energy 2|p|²/m is 1.04 eV, as a mean over polarisations.", "Some polarisation reaches 1 per μm at 1.40 eV, and at 2.56 eV all of them do, a spread of 1.16 eV. The first polarisation lies along b and the last at 57° from c, 90° apart.", "Up to 8 eV, the mean ε₂, smoothed by 0.1 eV, has peaks of 5.8 at 2.4 eV and 11 at 5.1 eV.", "Light of 589 nm lies above the direct gap, so the index there is the real part of a complex one, which we haven't tested and which can change fast with the wavelength. The mean index doesn't rise from 656 nm to 486, where it is 3.06 and 2.97, so it has no Abbe number.", "The mean indices, the absorption, its onsets and the efficiency are from n and k averaged over the three principal polarisations, whose permittivities are the eigenvalues of the complex tensor. The electronic permittivity is the mean of those eigenvalues in the static limit, and so needn't be the mean index squared. At 589 nm the three polarisations have indices of 2.66, 2.76 and 4.09, and coefficients 4πk/λ of 0.60, 8.9 and 10 per μm. The onsets that are given for single polarisations are for linear ones, which needn't be these. Where the polarisations differ much, a real film or powder can be far from their mean, depending on its grains' size and orientation.", "Sunlight (AM1.5G) offers 35.4 mA/cm² above the band gap of 1.32 eV, of which a film 500 nm thick on a mirror, with no reflection at its front, absorbs 32.2 by direct transitions. With only the radiative loss of a perfect absorber with that gap, a film's efficiency would be 30.4%.", "Spin–orbit coupling, which is left out, narrows the least direct gap by 0.10 eV, and may move the onsets by as much.", "The remaining notes are on the crystal's structure and ground state.", "Spin–orbit coupling narrows the gap in r²SCAN+rVV10 little, if at all. In our tests on such compounds of Pb, Bi or Po, that gap was typically 20 to 30% narrower than HSE06's, which may itself be too wide."]}, "run_times": {"this_property": ["HSE06 single point with band energies (9 atoms, 80 k-points, bands at 6 k-points): 42 s on 16 vCPUs (Intel Xeon).", "r²SCAN+rVV10 single point with independent-particle optics (9 atoms, 64 k-points, 32-point k-mesh for the optics, 89 bands, k·p interpolation between the k-points): 46 s on 4 vCPUs (Intel Xeon).", "r²SCAN+rVV10 single point with independent-particle optics (9 atoms, 64 k-points, 1 k-point for the optics, 15 empty bands): 35 s on 4 vCPUs (Intel Xeon).", "Together these used 17 vCPU-minutes."]}}